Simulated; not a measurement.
{"defect": "La in place of Ti", "place": "in the electrode's outer plane at interface 1", "stack": "monoclinic ZrO₂(010) between TiN(001) electrodes with 5.5 more O per nm²", "series": ["The electrode's outermost Ti site at interface 1, in a stack of monoclinic ZrO₂(010) between TiN(001) electrodes with 5.5 more O per nm², by what takes it", "La in place of Ti, in a stack of monoclinic ZrO₂(010) between TiN(001) electrodes with 5.5 more O per nm², by its depth"], "model": "The clean cell has 300 atoms and an area of 108 Å², with sides of 10.7 and 10.8 Å. It repeats the electrode and the oxide with no vacuum, so it's a shorted capacitor with two interfaces, whose outer planes of metal are 22.0 Å apart. The electrode is 5 atomic planes of rock-salt TiN(001). It's strained by +3.3% and −2.3% in the plane, to fit the oxide, which has r²SCAN's lattice. The oxide has 6 O atoms beyond its formula for each interface. From interface 1 to 2, its planes of 8 cations have 14, 16, 16, 16, 16, 16, 16 and 14 O atoms before, between and after them. The learned potential PET-MAD annealed its faces from 2200 K, with springs that kept the electrode whole and the layers from mixing. r²SCAN took the lowest of 3 such stacks, tried 14 local disturbances on it (none of the last round lowered it by over 0.06 eV), and relaxed its atoms and period. It is one model, and a real interface has many structures.", "method": "Plane-wave PAW DFT, with waves that fade out about a cutoff of 510 eV and end at 561, a shifted 2×2×1 k-mesh and 0.2 eV of Gaussian smearing, extrapolated to none. The meta-GGA r²SCAN relaxed all the atoms. The screened hybrid HSE06, the meta-GGA LAK and the GGA PBEsol are single points on its structures. Each functional's last run had a search for lower electronic states, and a free spin unless a note says otherwise. A hybrid gives the oxide the widest gap of these, and is the least suited to the metal. The learned potential PET-MAD relaxed 12 starts at this site. r²SCAN relaxed 3 of the resulting forms. Before r²SCAN's lowest form was chosen, another learned potential relaxed 64 distortions of the best so far, which gave no new form to try. The lattice is the clean stack's. Every formation energy includes r²SCAN's step to a 4×4×1 mesh, which is +0.00 eV. The oxide's band edges are its bulk's in the same functional, lined up by the potential at its inner atoms. The cell is neutral, so any charge on the defect comes from the electrodes, whose Fermi level sets it. Every value is for this cell's 9.2 × 10¹³ defects per cm², with no correction to a lone defect. Inside the oxide that density favours smaller charges, lowers a positive defect's levels and raises a negative one's. No value has vibrations or temperature.", "known_errors": "Against 10 measured barriers for electrons, in stacks with stoichiometric interfaces, HSE06 was 1.34 eV off on average (42% of their size), mostly too low. That failed our check, as it did no better between like cases than predicting no change. Against 8 measured barriers for electrons, in stacks with oxidised interfaces, HSE06 was 0.80 eV off on average (25% of their size), mostly too low. That failed our check, as it did no better between like cases than predicting no change. A defect's shift of the barrier had the measured sign in 9 of 9 cases in HSE06, as a median over sites, though 7 of those medians were under 0.1 eV. No formation energy or size of a shift was checked. Where this model's barriers differ from a real gate's, a defect inside the oxide can take another charge there, and its energy differs by about its charge times that. In r²SCAN, doubling the cell's area (at one k-point) lowered the formation energies of charged defects inside the oxide by 0.07 to 0.21 eV in HfO₂ (four cases, averaging 3.5% of their mean size) and by 0.4 to 0.5 eV in SiO₂ (three, 23%). It moved two in amorphous Al₂O₃ by −0.1 and +0.7 eV, the second of which had rebuilt the small cell's glass, and two at an interface by up to 0.06 eV. A harder search, from other random starts, agreed within 0.02 eV in 22 of 23 sampled cases, and lowered one O vacancy in a glass by 1.4 eV (23%). Both used only PET-MAD. Further starts from another learned potential lowered 5 of 50 cases by over 0.1 eV, by a median of 0.4 eV (19%) and up to 4.8, and the method says whether this case had those. No search annealed, so a lower form can still be missed, above all in a glass.", "conventions": "A formation energy exchanges atoms with double hcp La and hcp Ti. A solid element has its r²SCAN structure and no spin, and a hybrid's energy for a metal is a doubtful zero. Edges and peaks count from the Fermi level, and the near atoms' places from the defect, with z rising through the oxide from interface 1 to 2. The barrier runs from the Fermi level to the oxide's conduction edge. The bands' shift fades towards a far electrode because the two are shorted. The barrier's shift follows that of the bands back to the nearer interface, and a positive one raises the electrode's effective work function.", "the_site_in_the_clean_stack_in_r²SCAN": [{"atom": "Ti112", "bonds_angstrom": ["O 1.82", "N 2.06", "N 2.15", "N 2.16", "N 2.18", "N 2.27"], "bader_charge": 2.05}], "formation_energy_eV": {"HSE06": 0.92, "LAK": 1.36, "r²SCAN": 1.03, "PBEsol": 0.86}, "electron_barrier_of_the_clean_interface_eV": {"HSE06": 1.68, "LAK": 1.42, "r²SCAN": 1.39, "PBEsol": 1.18}, "shift_of_that_barrier_eV": {"HSE06": 0.04, "LAK": 0.04, "r²SCAN": 0.05, "PBEsol": 0.05}, "agreement_of_the_functionals": {"formation_energy": "the same sign in all, with a spread of 0.50 eV, or 48% of its mean size", "shift_of_the_barrier": "the same sign in all, with a spread of 0.01 eV"}, "relaxed_structure": {"r²SCAN": {"bonds_angstrom": {"La301": {"O290": 2.19, "N101": 2.35, "N100": 2.4, "N108": 2.56, "N107": 2.6, "N80": 2.8, "O125": 2.94, "O121": 2.96}}, "new_bonds_between_host_atoms_angstrom": {"Zr135–O290": 2.18}, "largest_move_of_a_host_atom_angstrom": {"within 5 Å": 0.89, "beyond": 0.19}, "near_atoms_angstrom": {"La301": [0.0, 0.0, 0.0], "O290": [-0.04, -0.8, 2.04], "N101": [-2.15, 0.29, -0.89], "N100": [0.52, 2.19, -0.83], "N108": [-0.14, -2.44, -0.73], "N107": [2.35, -0.77, -0.78], "N80": [0.13, -0.18, -2.79], "O125": [2.52, 0.86, 1.26], "O121": [-1.22, 2.42, 1.18], "Ti111": [2.66, 1.5, -0.64], "Ti104": [-1.73, 2.58, -0.58], "Ti113": [-2.36, -1.99, -0.68], "O293": [-2.28, -2.0, 1.26], "Zr129": [1.87, -0.84, 2.59], "Ti119": [2.06, -2.71, -0.1], "Ti86": [-1.95, 0.27, -2.79], "O126": [-3.06, 0.67, 1.4]}}}, "electrons": {"HSE06": {"oxide_edges_nearest_the_defect_in_the_clean_stack_eV": {"valence": -3.53, "conduction": 1.68}, "bader_charges": {"La301": 1.98, "O290": -1.3, "N101": -1.62, "N100": -1.64, "N108": -1.67, "N107": -1.62, "N80": -1.79}, "their_changes_from_the_clean_stack": {"O290": -0.08, "N101": 0.04, "N100": 0.05, "N108": 0.03, "N107": 0.06, "N80": 0.04}, "spin_on_the_near_atoms_muB": 0.0, "shift_of_the_oxide's_bands_eV_by_distance_from_that_interface": {"4 Å": 0.06, "8 Å": 0.04, "11 Å": 0.03, "14 Å": 0.03, "18 Å": 0.03}}, "LAK": {"oxide_edges_nearest_the_defect_in_the_clean_stack_eV": {"valence": -2.86, "conduction": 1.42}, "bader_charges": {"La301": 1.97, "O290": -1.29, "N101": -1.62, "N100": -1.64, "N108": -1.67, "N107": -1.62, "N80": -1.81}, "their_changes_from_the_clean_stack": {"O290": -0.07, "N101": 0.05, "N100": 0.06, "N108": 0.04, "N107": 0.07, "N80": 0.04}, "spin_on_the_near_atoms_muB": 0.0, "shift_of_the_oxide's_bands_eV_by_distance_from_that_interface": {"4 Å": 0.05, "8 Å": 0.04, "11 Å": 0.03, "14 Å": 0.03, "18 Å": 0.03}}, "r²SCAN": {"oxide_edges_nearest_the_defect_in_the_clean_stack_eV": {"valence": -2.76, "conduction": 1.39}, "bader_charges": {"La301": 1.94, "O290": -1.27, "N101": -1.58, "N100": -1.59, "N108": -1.62, "N107": -1.57, "N80": -1.75}, "their_changes_from_the_clean_stack": {"O290": -0.08, "N101": 0.04, "N100": 0.05, "N108": 0.03, "N107": 0.06, "N80": 0.04}, "spin_on_the_near_atoms_muB": 0.0, "shift_of_the_oxide's_bands_eV_by_distance_from_that_interface": {"4 Å": 0.06, "8 Å": 0.04, "11 Å": 0.03, "14 Å": 0.04, "18 Å": 0.03}}, "PBEsol": {"oxide_edges_nearest_the_defect_in_the_clean_stack_eV": {"valence": -2.41, "conduction": 1.18}, "bader_charges": {"La301": 1.85, "O290": -1.22, "N101": -1.5, "N100": -1.51, "N108": -1.53, "N107": -1.49, "N80": -1.65}, "their_changes_from_the_clean_stack": {"O290": -0.08, "N101": 0.03, "N100": 0.05, "N108": 0.03, "N107": 0.06, "N80": 0.04}, "spin_on_the_near_atoms_muB": 0.0, "shift_of_the_oxide's_bands_eV_by_distance_from_that_interface": {"4 Å": 0.06, "8 Å": 0.04, "11 Å": 0.03, "14 Å": 0.04, "18 Å": 0.04}}}, "run_times": ["search of the defect's forms with the learned potential PET-MAD (300 atoms): 175 s on 16 vCPUs (Intel Xeon).", "relaxation with r²SCAN, 4 runs (300 atoms): 106 to 1,641 s each on 16 vCPUs (AMD EPYC, AMD EPYC 9755, Intel Xeon 6975P-C, Intel Xeon Platinum 8488C).", "single point with r²SCAN, 4 runs (300 atoms): 220 to 1,808 s each on 32 vCPUs (AMD EPYC, AMD EPYC 9755).", "relaxations with a learned potential, and not DFT (300 atoms): 16 s on one shared H100.", "single point with HSE06 (300 atoms): 459 s on one H200.", "run in the DFT code that needed a larger machine (300 atoms): 1,762 s on 60 vCPUs (Intel Xeon).", "single point with HSE06 (300 atoms): 382 s on one H100.", "single point with LAK, 2 runs (300 atoms): 577 to 1,828 s each on 32 vCPUs (AMD EPYC, AMD EPYC 9755).", "single point with PBEsol, 2 runs (300 atoms): 418 to 986 s each on 32 vCPUs (AMD EPYC, AMD EPYC 9755)."]}